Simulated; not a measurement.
{"formula": "LiHgRhF6", "space_group": "P-31c", "property": "orbital make-up of the electronic states", "method": {"name": "r²SCAN, with Löwdin's projections of the states", "program": "our DFT code", "known_error": "In our tests on 61 crystals, our DFT code and VASP agreed within 0.05 eV on a centre and 1 point on a share nine times in ten, but another choice of orbitals often changes a share by 10 to 60% of itself, and typically moves a centre by 0.1 eV, or by 0.3 for an early metal's d and 0.7 for a metal's p."}, "notes": ["Our DFT code projects the states on free atoms' orbitals, made orthogonal by Löwdin's method, and our own script averages over energy, so counts and shares are approximate.", "A shell's centre is the mean energy of the middle 80% of its filled states, over all its element's atoms, and its marks are the means around their 10% and 90% points. Its count includes its share of the bonds, so a formally empty shell has one too.", "What a shell has below the lowest energy that is counted, as in the 2s bands of N, O and F, is left out, so its count can be short.", "Energies are from the valence-band top, and states are counted down to −12 eV, or −17 for Hg 5d. A shell may have gaps between its marks, so its centre is a mean and needn't be a level. Weight in a distant band can pull a mark far out, and the centre too.", "The shares of the highest filled and the lowest empty state are means over any states that are degenerate with them. Those within 0.3 eV can differ, since a flatter band nearby can outweigh that state.", "These states are calculated without spin–orbit coupling, which would split Hg 5d.", "The remaining notes are on the crystal's structure and ground state.", "In our tests on compounds of Rh, Ir, Pd, Pt or Au with oxygen or a halogen, the gap in r²SCAN was typically 30 to 50% narrower than HSE06's, which may itself be too wide."], "caution": "Some of these results are doubtful; see the notes after them.", "structure": {"cell": {"a": 5.173, "c": 9.952}, "sites": [["Li", "2c", "1/3", "2/3", 0.25], ["Hg", "2b", 0, 0, 0], ["Rh", "2d", "2/3", "1/3", 0.25], ["F", "12i", 0.0045, 0.3591, 0.64]], "relaxed_in": "r²SCAN", "starting_structure": "a calculated one from the Alexandria database"}, "values": {"filled_shells": {"Hg 5d": {"electrons_per_atom": 9.9, "centre_eV": -5.12, "lower_mark_eV": -6.8, "upper_mark_eV": -2.7}, "Rh 4d": {"electrons_per_atom": 7.0, "centre_eV": -1.82, "lower_mark_eV": -6.3, "upper_mark_eV": -0.1}, "F 2p": {"electrons_per_atom": 5.6, "centre_eV": -4.36, "lower_mark_eV": -6.4, "upper_mark_eV": -2.5}}, "shares_within_0.3_eV_of_the_valence_band_top_percent": {"Rh 4d": 73, "F 2p": 24, "Hg 5d": 1, "the rest": 2}, "shares_within_0.3_eV_of_the_conduction_band_bottom_percent": {"Rh 4d": 39, "F 2p": 19, "the rest": 42}, "shares_of_the_highest_filled_state_percent": {"Rh 4d": 68, "F 2p": 28, "Hg 5d": 3, "the rest": 1}, "shares_of_the_lowest_empty_state_percent": {"Rh 4d": 43, "F 2p": 18, "the rest": 38}}, "ground_state": {"method": "r²SCAN", "program": "our DFT code", "energy_above_hull_meV_per_atom": 0, "magnetic_order": "none"}, "notes_on_the_results": {"notes": ["The rest of the states lies in shells that aren't named, such as most elements' outer s, or in no orbital, as between the atoms. At the conduction-band bottom it is so large that the named shells are a poor description. Most metals' empty p shells aren't projected on, so their neighbours' counts and shares take in part of that weight."]}, "run_times": {"this_property": ["Our DFT code, r²SCAN single point with density of states (18 atoms, 108 k-points, 1,014-point k-mesh for the density of states): 13 s on 16 vCPUs (AMD EPYC)."]}}